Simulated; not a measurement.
{"formula": "Rb2Mg(SO4)2·6H2O", "space_group": "P2_1/c", "property": "effective masses", "method": {"name": "r²SCAN without spin–orbit coupling or phonons, as the bare bands' conductivity masses, averaged over each edge's carriers at 300 K", "program": "The DFT code and BoltzTraP2 26.3.1", "known_error": "We have no test on bands as narrow as its holes', whose masses depend strongly on the functional, and whose real carriers often hop as small polarons, while in our tests the electrons' masses of 12 semiconductors were 8% off HSE06's."}, "notes": ["A carrier's mass is the harmonic mean over directions.", "The distance to the next band is the least at one k-point, among the states within 0.1 eV of the edge.", "A density-of-states mass gives the effective density of states at 300 K, and can lie under the conductivity mass where a band isn't parabolic.", "Values are capped at 50 mₑ. A heavier mass is only rough, and the interpolation's noise can make it far too light.", "Coordinates of k are in the reciprocal axes of the conventional cell.", "The remaining notes are on the crystal's structure and ground state.", "The gap in r²SCAN is typically 20 to 30% too narrow, by our tests."], "structure": {"cell": {"a": 6.224, "b": 12.393, "c": 9.177, "beta": 105.71}, "sites": [["Rb", "4e", 0.343, 0.1514, 0.6292], ["Mg", "2a", 0, 0, 0], ["H", "4e", 0.013, 0.6869, 0.6485], ["H", "4e", 0.0754, 0.5976, 0.7728], ["H", "4e", 0.0871, 0.127, 0.2428], ["H", "4e", 0.3193, 0.0932, 0.2157], ["H", "4e", 0.3269, 0.6428, 0.5256], ["H", "4e", 0.3416, 0.5602, 0.401], ["S", "4e", 0.2726, 0.6383, 0.0973], ["O", "4e", 0.017, 0.1115, 0.8308], ["O", "4e", 0.0601, 0.6764, 0.1247], ["O", "4e", 0.1626, 0.1104, 0.1649], ["O", "4e", 0.2268, 0.5747, 0.9562], ["O", "4e", 0.2955, 0.5673, 0.4944], ["O", "4e", 0.3944, 0.5686, 0.2252], ["O", "4e", 0.4163, 0.7323, 0.0885]], "relaxed_in": "r²SCAN", "starting_structure": "a measured one from the Crystallography Open Database"}, "values": {"electron_mass_mₑ": 0.52, "electron_masses_by_direction_mₑ": {"at 2° from c": 0.51, "at 2° from the normal to the bc plane": 0.52, "along b": 0.54}, "electron_density_of_states_mass_mₑ": 0.52, "effective_density_of_conduction_states_at_300_K_per_cm3": 9.4e+18, "conduction_bottom_at": "Γ", "distance_to_the_next_conduction_band_eV": 0.84, "hole_mass_mₑ": "over 50", "hole_masses_by_direction_mₑ": {"at 19° from [101]": "over 50", "along b": "over 50", "at 4° from [10−1]": "over 50"}, "hole_density_of_states_mass_mₑ": 34, "effective_density_of_valence_states_at_300_K_per_cm3": 5e+21, "valence_top_at": "zone-boundary point k = (0.5, 0, −0.5)", "distance_to_the_next_valence_band_eV": 0.0}, "ground_state": {"method": "r²SCAN", "program": "dft", "energy_above_hull_meV_per_atom": 0, "magnetic_order": "none"}, "notes_on_the_results": {"notes": ["The valence band comes within 0.02 eV of its top at Γ too.", "Holes, whose edge lies at the zone-boundary point k = (0.5, 0, −0.5): 160 mₑ at 19° from [101], 190 along b and 230 at 4° from [10−1], with a harmonic mean of 190. Their band comes within 0.02 eV of that edge at Γ, where the gap counts as direct. Their density-of-states mass, with all bands and valleys, is 34.3 mₑ. Two bands meet at the edge, to within 5 meV."]}, "run_times": {"this_property": ["r²SCAN single point with band energies, 6 runs (62 atoms, 12 k-points): from 14 s (bands at 32 k-points) to 78 s (bands at 320 k-points) on 16 vCPUs, summing to 4.2 min.", "BoltzTraP2, band interpolation and Boltzmann transport (62 atoms, 14 bands, 330 irreducible k-points): 10 s on 4 vCPUs (Intel Xeon).", "Together these used 69 vCPU-minutes."]}}